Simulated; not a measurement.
{"formula": "Ti2Ru3As2", "space_group": "R3m", "property": "point defect", "of": {"defect": "S on As's site", "site": ["As", "3a", 0, 0, 0.7403]}, "method": {"name": "HSE06 supercell at one k-point, with the atoms held where r²SCAN left them after a search in PBEsol, and corrected for its size", "program": "VASP 6.6.1, with our DFT code for the band gap and the permittivities, our DFT code for the step to the valence-band top, and pydefect 0.10.1 for the correction", "known_error": "Twenty donors' levels were 0.13 eV from measured ones on average, but the eight deeper than 0.1 eV were 0.3 off and the worst 1.2. Any check of this hybrid's levels against measurement, here or in the notes, used r²SCAN's step from the supercell's highest filled level to the valence-band top. None was repeated with the hybrid's own step, which is used here. That step is calculated in our DFT code, and is taken to be the same in VASP."}, "notes": ["Charges from +1 to −1 were calculated, in a supercell of 77 atoms whose images lie 11.1 Å apart. There, at one mean-value k-point, away from Γ, VASP relaxed twelve defect structures with PBEsol, and then, with r²SCAN, the best at each charge that the defect held. A relaxation stops, often at its first step in the second functional, once it is predicted to gain under 4 meV more in the first or 8 meV in the second, and that gain is counted. One that runs out of steps may have up to 50 meV left. The size correction (after Kumagai and Oba) uses a static permittivity of 49 to 54 by axis. Of two sites it is on the one that is lowest at a charge of +1, by 0.21 eV in PBEsol. Its other charges were started only there, and on another site its levels may differ.", "Only the nearest neighbours are listed, so longer bonds may be left out."], "values": {"host_band_gap_eV": 0.89, "stable_charges": [1, -1], "transition_levels": [{"charges": "+1/-1", "above_valence_band_eV": 0.72, "below_conduction_band_eV": 0.17}]}, "structure": {"cell": {"a": 4.211, "c": 20.565}, "sites": [["Ti", "3a", 0, 0, 0], ["Ti", "3a", 0, 0, 0.4889], ["Ru", "3a", 0, 0, 0.1227], ["Ru", "3a", 0, 0, 0.6173], ["Ru", "3a", 0, 0, 0.8719], ["As", "3a", 0, 0, 0.2523], ["As", "3a", 0, 0, 0.7403]], "relaxed_in": "r²SCAN", "starting_structure": "a calculated one from the Open Quantum Materials Database"}, "ground_state": {"method": "r²SCAN", "program": "our DFT code", "energy_above_hull_meV_per_atom": 29, "magnetic_order": "none"}, "notes_on_the_results": {"notes": ["VASP then ran HSE06 on two of the defect's structures and on the perfect cell, with the atoms held. Those are the states that were stable in r²SCAN or might become so, and the hybrid hasn't tested any other charge. The valence-band top is the perfect cell's highest level, moved by HSE06's own step from its k-point to the true top, and the gap of 0.9 eV is HSE06's by our DFT code. The step from the perfect cell's highest filled level to the valence-band top is 0.38 eV, by two HSE06 runs in our DFT code on r²SCAN's structures: the perfect supercell at its one k-point, and the crystal's own cell on a k-mesh. Having only one k-point shifts that level, usually downwards through the exact exchange, and counting the step from it cancels that error.", "As the Fermi level rises through the gap, the defect's charge goes from +1 to −1. (+1/−1) lies 0.72 eV above the valence-band top and 0.17 eV below the conduction-band bottom. It takes more than one electron at once (negative U), and there the charge 0 lies 0.16 eV higher by a hydrogen-like estimate.", "Counting from the valence-band top, the study from r²SCAN's energies, in the same gap, has (+1/−1) at 0.68 eV.", "At a charge of +1, it has 5 Ru at 2.43 to 2.81 Å and 6 Ti at 2.82 to 2.99 Å, where As had 5 Ru at 2.53 to 2.71 Å and 6 Ti at 2.86 to 2.96 Å. At a charge of −1, it has 3 Ru at 2.38 to 2.60 Å and 5 Ti at 2.58 to 3.15 Å, where As had 5 Ru at 2.53 to 2.71 Å and 6 Ti at 2.86 to 2.96 Å (of which 1 Ti is now 3.19 Å away and 2 Ru are now 2.97 to 3.14 Å away), and lies 0.3 Å off the site.", "The remaining notes are on the crystal's structure and ground state.", "At its size, the gap in r²SCAN is typically 20 to 40% too narrow, by our tests, and can be under half the real one."]}, "run_times": {"this_property": ["Our DFT code, r²SCAN single point (7 atoms, 108 k-points): 7 s on 4 vCPUs (Intel Xeon).", "Our DFT code, HSE06 single point with band energies (7 atoms, 196 k-points, bands at 2 k-points): 60 s on 16 vCPUs (Intel Xeon).", "Our DFT code, r²SCAN single point with band energies (7 atoms, 196 k-points, bands at 4 k-points): 10 s on 4 vCPUs (Intel Xeon).", "Our DFT code, r²SCAN DFPT Γ-point phonons, permittivity and Born charges with their ground state (7 atoms, 392 k-points, further k-points of its own for the field's response): 32 s on 16 vCPUs (AMD EPYC).", "pydefect, finite-size charge corrections, 13 runs: 1 to 3 s each on 4 vCPUs (AMD EPYC), summing to 29 s.", "Our DFT code, HSE06 single point of the perfect supercell for the step to the valence-band top (77 atoms, 1 k-point): 86 s on 16 vCPUs (Intel Xeon).", "Our DFT code, HSE06 single point with band edges for the step to the valence-band top (7 atoms, 196 k-points): 80 s on 16 vCPUs (Intel Xeon).", "Its runs, timed or not, include those on the perfect crystal, and the semilocal search for the defect's structures."]}}